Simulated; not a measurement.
{"material": "β-Al₀.₅In₀.₅GaO₃/β-In₀.₅Ga₁.₅O₃ on β-In₀.₅Ga₁.₅O₃(010)", "family": "junctions of β-Ga₂O₃'s alloys", "design": {"substrate": "beta-In0.5Ga1.5O3", "face": "010", "first": "beta-Al0.5In0.5GaO3", "second": "beta-In0.5Ga1.5O3"}, "junction": "β-Al₀.₅In₀.₅GaO₃/β-In₀.₅Ga₁.₅O₃ on β-In₀.₅Ga₁.₅O₃(010)", "structure": "β-gallia", "substrate": "β-In₀.₅Ga₁.₅O₃", "face": "(010)", "method": {"program": "dft", "version": "0.2.0 for most permittivities and relaxations of superlattices", "settings": "PAW at 520 eV. Each layer is relaxed in r²SCAN as a strained bulk crystal. Its band edges are those of a dielectric-dependent hybrid, which is PBE0 with its share of exact exchange set once to the inverse of the layer's electronic permittivity in r²SCAN. r²SCAN adds the shifts from a finer k-mesh and from spin–orbit coupling. The potentials at the atoms of an r²SCAN superlattice line up the two layers, whose middles are held while the interfaces relax, and the barriers are the mean of its two interfaces'."}, "check_against_measurements": {"summary": "The barrier for electrons was compared with 10 measured junctions of β-(Al,Ga)₂O₃ on β-Ga₂O₃ (Bhuiyan et al., 2020, 2021 and 2023; Wakabayashi et al., 2018), each a valence offset from photoemission plus measured gaps, with up to 52% Al, which was rounded to eighths. Its mean error was 0.07 eV in a value and 0.12 eV in a change between two junctions, but nine of the ten come from one laboratory and are uncertain by 0.15 to 0.2 eV, and four are on (100), which isn't offered here since its calculated value depends by up to 0.2 eV on where the alloy's cell is cut. The barrier for holes, on which the type of alignment rests, failed its check, and the face's effect, alloys with In or more Al, other substrates and the gaps are unchecked.", "properties": {"barrier for electrons": {"bar": "met", "least_change_taken_as_resolved": "0.2 eV"}}, "failed": {"barrier for holes": "an error in a change of 0.133 eV, against a bar of 0.06 and 0.125 for predicting no change"}}, "warnings": "An alloy is one small ordered cell, the interfaces are undoped, and the atoms don't vibrate. Whether a layer could be grown, or would relax its strain, separate or take another structure, is untested.", "definitions": "The barrier for electrons is the second layer's conduction edge less the first's, and that for holes is the first's valence edge less the second's. Of the four methods, the last is the result, and the only one that the check against measurements speaks of. The substrate only sets the lattice in the plane. Strain is positive under tension, against a lattice that in an alloy is interpolated linearly between calculated ones.", "barriers_from_the_first_layer_into_the_second_eV": {"r²SCAN": {"electrons": -0.352, "holes": 0.212}, "HSE06": {"electrons": -0.315, "holes": 0.214}, "dielectric-dependent hybrid": {"electrons": -0.371, "holes": 0.115}, "that hybrid with spin–orbit coupling": {"electrons": -0.371, "holes": 0.115}}, "calculated_alignment": "staggered (type II)", "layers": [{"material": "β-Al₀.₅In₀.₅GaO₃", "is_an_ordered_model_of_an_alloy": true, "strains_along_the_cell_vectors_in_the_plane_percent": [0.8, 0.9], "principal_strains_in_the_plane_percent": [0.79, 0.93], "strain_along_the_growth_percent": -0.56, "mean_bonds_A": {"In–O": 2.15, "Al–O": 1.979, "Ga–O in tetrahedra": 1.854}, "electronic_permittivity_r2scan": 3.64, "share_of_exact_exchange": 0.275, "orbitals_of_the_edges_r2scan": {"valence": {"O 2p": 0.985, "Ga 3d": 0.009}, "conduction": {"O 2s": 0.277, "O 2p": 0.082, "In 5s": 0.237, "In 5p": 0.01, "Al 3s": 0.077, "Ga 4s": 0.308, "Ga 4p": 0.006}}, "gap_eV": {"r²SCAN": 2.62, "HSE06": 3.691, "dielectric-dependent hybrid": 4.655, "that hybrid with spin–orbit coupling": 4.656}, "structure_before_relaxing_A": {"symbols": ["O", "O", "O", "O", "O", "O", "O", "O", "O", "O", "O", "O", "In", "In", "Al", "Al", "Ga", "Ga", "Ga", "Ga"], "cell": [[5.914, 0.0, 0.0], [-2.803659, 12.302578, 0.0], [0.0, 0.0, 3.08411]], "positions": [[0.187936, 2.029925, 0.0], [2.844549, 2.128346, 0.0], [0.129283, 6.102079, 0.0], [2.981058, 6.200499, 0.0], [0.265792, 10.174232, 0.0], [2.922405, 10.272652, 0.0], [4.382887, 0.04921, 1.542055], [1.667622, 4.022943, 1.542055], [4.324234, 4.121364, 1.542055], [-1.213893, 8.181214, 1.542055], [1.44272, 8.279635, 1.542055], [-1.272546, 12.253367, 1.542055], [3.10376, 4.182876, 0.0], [0.006581, 8.119701, 0.0], [1.408411, 1.968412, 1.542055], [1.70193, 10.334165, 1.542055], [4.449301, 1.107232, 0.0], [-1.33896, 11.195346, 0.0], [0.06287, 5.044057, 1.542055], [3.047471, 7.258521, 1.542055]]}, "structure_after_relaxing_A": {"symbols": ["O", "O", "O", "O", "O", "O", "O", "O", "O", "O", "O", "O", "In", "In", "Al", "Al", "Ga", "Ga", "Ga", "Ga"], "cell": [[5.914, 0.0, 0.0], [-2.803659, 12.302578, 0.0], [0.0, 0.0, 3.08274]], "positions": [[0.210161, 1.842961, 0.0], [2.764053, 1.952865, -0.0], [0.159831, 5.979766, -0.0], [2.95051, 6.322812, 0.0], [0.346288, 10.349713, 0.0], [2.90018, 10.459616, -0.0], [4.398355, 0.032847, 1.54137], [1.508506, 3.801113, 1.54137], [4.403427, 4.050561, 1.54137], [-1.293086, 8.252017, 1.54137], [1.601835, 8.501465, 1.54137], [-1.288014, 12.269731, 1.54137], [3.010048, 4.139342, -0.0], [0.100293, 8.163236, 0.0], [1.355428, 1.811913, 1.54137], [1.754913, 10.490665, 1.54137], [4.434672, 1.050218, 0.0], [-1.324331, 11.25236, -0.0], [0.050145, 4.958754, 1.54137], [3.060197, 7.343823, 1.54137]]}}, {"material": "β-In₀.₅Ga₁.₅O₃", "is_an_ordered_model_of_an_alloy": true, "strains_along_the_cell_vectors_in_the_plane_percent": [0.0, 0.0], "principal_strains_in_the_plane_percent": [0.0, 0.0], "strain_along_the_growth_percent": 0.15, "mean_bonds_A": {"In–O": 2.15, "Ga–O": 2.029, "Ga–O in tetrahedra": 1.851}, "electronic_permittivity_r2scan": 3.85, "share_of_exact_exchange": 0.26, "orbitals_of_the_edges_r2scan": {"valence": {"O 2p": 0.986, "Ga 3d": 0.011}, "conduction": {"O 2s": 0.296, "O 2p": 0.023, "In 5s": 0.194, "Ga 4s": 0.474, "Ga 4p": 0.01}}, "gap_eV": {"r²SCAN": 2.48, "HSE06": 3.59, "dielectric-dependent hybrid": 4.399, "that hybrid with spin–orbit coupling": 4.401}, "structure_before_relaxing_A": {"symbols": ["O", "O", "O", "O", "O", "O", "O", "O", "O", "O", "O", "O", "In", "In", "Ga", "Ga", "Ga", "Ga", "Ga", "Ga"], "cell": [[5.914, 0.0, 0.0], [-2.803659, 12.302578, 0.0], [0.0, 0.0, 3.133]], "positions": [[0.187936, 2.029925, 0.0], [2.844549, 2.128346, 0.0], [0.129283, 6.102079, 0.0], [2.981058, 6.200499, 0.0], [0.265792, 10.174232, 0.0], [2.922405, 10.272652, 0.0], [4.382887, 0.04921, 1.5665], [1.667622, 4.022943, 1.5665], [4.324234, 4.121364, 1.5665], [-1.213893, 8.181214, 1.5665], [1.44272, 8.279635, 1.5665], [-1.272546, 12.253367, 1.5665], [3.10376, 4.182876, 0.0], [0.006581, 8.119701, 0.0], [1.408411, 1.968412, 1.5665], [1.70193, 10.334165, 1.5665], [4.449301, 1.107232, 0.0], [-1.33896, 11.195346, 0.0], [0.06287, 5.044057, 1.5665], [3.047471, 7.258521, 1.5665]]}, "structure_after_relaxing_A": {"symbols": ["O", "O", "O", "O", "O", "O", "O", "O", "O", "O", "O", "O", "In", "In", "Ga", "Ga", "Ga", "Ga", "Ga", "Ga"], "cell": [[5.914, 0.0, 0.0], [-2.803659, 12.302578, 0.0], [0.0, 0.0, 3.137597]], "positions": [[0.170061, 1.888547, -0.0], [2.790855, 1.981729, 0.0], [0.14617, 5.973282, 0.0], [2.964171, 6.329296, 0.0], [0.319486, 10.320848, 0.0], [2.94028, 10.414031, -0.0], [4.399977, 0.079452, 1.568798], [1.546366, 3.880806, 1.568798], [4.408834, 4.072004, 1.568798], [-1.298493, 8.230574, 1.568798], [1.563975, 8.421772, 1.568798], [-1.289636, 12.223125, 1.568798], [3.036907, 4.163199, -0.0], [0.073434, 8.139379, 0.0], [1.35342, 1.839714, 1.568798], [1.756921, 10.462864, 1.568798], [4.425716, 1.058387, 0.0], [-1.315375, 11.244191, -0.0], [0.053391, 4.984941, 1.568798], [3.05695, 7.317637, 1.568798]]}}], "superlattice": {"thicknesses_A": {"β-Al₀.₅In₀.₅GaO₃": 10.8, "β-In₀.₅Ga₁.₅O₃": 11.0}, "atoms_held": [2, 5, 9, 12, 16, 19, 22, 25, 29, 32, 36, 39, 44, 47, 50, 53, 58, 61, 64, 67, 71, 74, 78, 81, 85, 88, 93, 96, 100, 103, 107, 110, 113, 116, 121, 124, 127, 130, 135, 138], "structure_before_relaxing_A": {"symbols": ["O", "O", "O", "O", "O", "O", "O", "O", "O", "O", "O", "O", "O", "O", "O", "O", "O", "O", "O", "O", "O", "O", "O", "O", "O", "O", "O", "O", "O", "O", "O", "O", "O", "O", "O", "O", "O", "O", "O", "O", "O", "O", "In", "In", "In", "In", "In", "In", "In", "Al", "Al", "Al", "Al", "Al", "Al", "Al", "Ga", "Ga", "Ga", "Ga", "Ga", "Ga", "Ga", "Ga", "Ga", "Ga", "Ga", "Ga", "Ga", "Ga", "O", "O", "O", "O", "O", "O", "O", "O", "O", "O", "O", "O", "O", "O", "O", "O", "O", "O", "O", "O", "O", "O", "O", "O", "O", "O", "O", "O", "O", "O", "O", "O", "O", "O", "O", "O", "O", "O", "O", "O", "O", "O", "In", "In", "In", "In", "In", "In", "In", "Ga", "Ga", "Ga", "Ga", "Ga", "Ga", "Ga", "Ga", "Ga", "Ga", "Ga", "Ga", "Ga", "Ga", "Ga", "Ga", "Ga", "Ga", "Ga", "Ga", "Ga"], "cell": [[5.914, 0.0, 0.0], [-2.803659, 12.302578, 0.0], [0.0, 0.0, 21.77118]], "positions": [[0.210161, 1.842961, 0.0], [0.210161, 1.842961, 3.08274], [0.210161, 1.842961, 6.16548], [0.210161, 1.842961, 9.24822], [2.764053, 1.952865, 3.08274], [2.764053, 1.952865, 6.16548], [2.764053, 1.952865, 9.24822], [0.159831, 5.979766, 0.0], [0.159831, 5.979766, 3.08274], [0.159831, 5.979766, 6.16548], [0.159831, 5.979766, 9.24822], [2.95051, 6.322812, 3.08274], [2.95051, 6.322812, 6.16548], [2.95051, 6.322812, 9.24822], [0.346288, 10.349713, 0.0], [0.346288, 10.349713, 3.08274], [0.346288, 10.349713, 6.16548], [0.346288, 10.349713, 9.24822], [2.90018, 10.459616, 3.08274], [2.90018, 10.459616, 6.16548], [2.90018, 10.459616, 9.24822], [4.398355, 0.032847, 1.54137], [4.398355, 0.032847, 4.62411], [4.398355, 0.032847, 7.70685], [1.508506, 3.801113, 1.54137], [1.508506, 3.801113, 4.62411], [1.508506, 3.801113, 7.70685], [1.508506, 3.801113, 10.78959], [4.403427, 4.050561, 1.54137], [4.403427, 4.050561, 4.62411], [4.403427, 4.050561, 7.70685], [-1.293086, 8.252017, 1.54137], [-1.293086, 8.252017, 4.62411], [-1.293086, 8.252017, 7.70685], [-1.293086, 8.252017, 10.78959], [1.601835, 8.501465, 1.54137], [1.601835, 8.501465, 4.62411], [1.601835, 8.501465, 7.70685], [-1.288014, 12.269731, 1.54137], [-1.288014, 12.269731, 4.62411], [-1.288014, 12.269731, 7.70685], [-1.288014, 12.269731, 10.78959], [3.010048, 4.139342, 0.0], [3.010048, 4.139342, 3.08274], [3.010048, 4.139342, 6.16548], [3.010048, 4.139342, 9.24822], [0.100293, 8.163236, 3.08274], [0.100293, 8.163236, 6.16548], [0.100293, 8.163236, 9.24822], [1.355428, 1.811913, 1.54137], [1.355428, 1.811913, 4.62411], [1.355428, 1.811913, 7.70685], [1.754913, 10.490665, 1.54137], [1.754913, 10.490665, 4.62411], [1.754913, 10.490665, 7.70685], [1.754913, 10.490665, 10.78959], [4.434672, 1.050218, 0.0], [4.434672, 1.050218, 3.08274], [4.434672, 1.050218, 6.16548], [4.434672, 1.050218, 9.24822], [-1.324331, 11.25236, 3.08274], [-1.324331, 11.25236, 6.16548], [-1.324331, 11.25236, 9.24822], [0.050145, 4.958754, 1.54137], [0.050145, 4.958754, 4.62411], [0.050145, 4.958754, 7.70685], [3.060197, 7.343823, 1.54137], [3.060197, 7.343823, 4.62411], [3.060197, 7.343823, 7.70685], [3.060197, 7.343823, 10.78959], [0.170061, 1.888547, 12.358389], [0.170061, 1.888547, 15.495986], [0.170061, 1.888547, 18.633583], [2.790855, 1.981729, 12.358389], [2.790855, 1.981729, 15.495986], [2.790855, 1.981729, 18.633583], [2.790855, 1.981729, 0.0], [0.14617, 5.973282, 12.358389], [0.14617, 5.973282, 15.495986], [0.14617, 5.973282, 18.633583], [2.964171, 6.329296, 12.358389], [2.964171, 6.329296, 15.495986], [2.964171, 6.329296, 18.633583], [2.964171, 6.329296, 0.0], [0.319486, 10.320848, 12.358389], [0.319486, 10.320848, 15.495986], [0.319486, 10.320848, 18.633583], [2.94028, 10.414031, 12.358389], [2.94028, 10.414031, 15.495986], [2.94028, 10.414031, 18.633583], [2.94028, 10.414031, 0.0], [4.399977, 0.079452, 10.78959], [4.399977, 0.079452, 13.927187], [4.399977, 0.079452, 17.064784], [4.399977, 0.079452, 20.202381], [1.546366, 3.880806, 13.927187], [1.546366, 3.880806, 17.064784], [1.546366, 3.880806, 20.202381], [4.408834, 4.072004, 10.78959], [4.408834, 4.072004, 13.927187], [4.408834, 4.072004, 17.064784], [4.408834, 4.072004, 20.202381], [-1.298493, 8.230574, 13.927187], [-1.298493, 8.230574, 17.064784], [-1.298493, 8.230574, 20.202381], [1.563975, 8.421772, 10.78959], [1.563975, 8.421772, 13.927187], [1.563975, 8.421772, 17.064784], [1.563975, 8.421772, 20.202381], [-1.289636, 12.223125, 13.927187], [-1.289636, 12.223125, 17.064784], [-1.289636, 12.223125, 20.202381], [3.036907, 4.163199, 12.358389], [3.036907, 4.163199, 15.495986], [3.036907, 4.163199, 18.633583], [0.073434, 8.139379, 12.358389], [0.073434, 8.139379, 15.495986], [0.073434, 8.139379, 18.633583], [0.073434, 8.139379, 0.0], [1.35342, 1.839714, 10.78959], [1.35342, 1.839714, 13.927187], [1.35342, 1.839714, 17.064784], [1.35342, 1.839714, 20.202381], [1.756921, 10.462864, 13.927187], [1.756921, 10.462864, 17.064784], [1.756921, 10.462864, 20.202381], [4.425716, 1.058387, 12.358389], [4.425716, 1.058387, 15.495986], [4.425716, 1.058387, 18.633583], [-1.315375, 11.244191, 12.358389], [-1.315375, 11.244191, 15.495986], [-1.315375, 11.244191, 18.633583], [-1.315375, 11.244191, 0.0], [0.053391, 4.984941, 10.78959], [0.053391, 4.984941, 13.927187], [0.053391, 4.984941, 17.064784], [0.053391, 4.984941, 20.202381], [3.05695, 7.317637, 13.927187], [3.05695, 7.317637, 17.064784], [3.05695, 7.317637, 20.202381]]}, "structure_after_relaxing_A": {"symbols": ["O", "O", "O", "O", "O", "O", "O", "O", "O", "O", "O", "O", "O", "O", "O", "O", "O", "O", "O", "O", "O", "O", "O", "O", "O", "O", "O", "O", "O", "O", "O", "O", "O", "O", "O", "O", "O", "O", "O", "O", "O", "O", "In", "In", "In", "In", "In", "In", "In", "Al", "Al", "Al", "Al", "Al", "Al", "Al", "Ga", "Ga", "Ga", "Ga", "Ga", "Ga", "Ga", "Ga", "Ga", "Ga", "Ga", "Ga", "Ga", "Ga", "O", "O", "O", "O", "O", "O", "O", "O", "O", "O", "O", "O", "O", "O", "O", "O", "O", "O", "O", "O", "O", "O", "O", "O", "O", "O", "O", "O", "O", "O", "O", "O", "O", "O", "O", "O", "O", "O", "O", "O", "O", "O", "In", "In", "In", "In", "In", "In", "In", "Ga", "Ga", "Ga", "Ga", "Ga", "Ga", "Ga", "Ga", "Ga", "Ga", "Ga", "Ga", "Ga", "Ga", "Ga", "Ga", "Ga", "Ga", "Ga", "Ga", "Ga"], "cell": [[5.914, 0.0, 0.0], [-2.803659, 12.302578, 0.0], [0.0, 0.0, 21.77118]], "positions": [[0.189939, 1.862012, 0.054818], [0.210452, 1.847057, 3.090827], [0.210161, 1.842961, 6.16548], [0.176695, 1.860899, 9.190067], [2.764022, 1.956575, 3.086157], [2.764053, 1.952865, 6.16548], [2.774744, 1.966569, 9.197209], [0.153213, 5.977633, -0.021076], [0.15965, 5.974417, 3.077755], [0.159831, 5.979766, 6.16548], [0.153007, 5.98473, 9.258392], [2.950541, 6.328144, 3.077805], [2.95051, 6.322812, 6.16548], [2.949668, 6.335002, 9.263512], [0.333658, 10.336336, 0.047472], [0.346918, 10.345688, 3.08624], [0.346288, 10.349713, 6.16548], [0.343063, 10.344743, 9.251377], [2.900526, 10.455377, 3.090972], [2.90018, 10.459616, 6.16548], [2.888264, 10.453352, 9.243955], [4.395983, 0.025467, 1.548509], [4.398355, 0.032847, 4.62411], [4.390608, 0.020753, 7.699472], [1.517193, 3.813007, 1.537354], [1.508506, 3.801113, 4.62411], [1.514068, 3.811649, 7.708906], [1.532599, 3.873318, 10.810019], [4.402347, 4.063076, 1.533888], [4.403427, 4.050561, 4.62411], [4.4016, 4.069497, 7.708259], [-1.292067, 8.239766, 1.534083], [-1.293086, 8.252017, 4.62411], [-1.293093, 8.253623, 7.711249], [-1.293103, 8.241823, 10.810837], [1.593348, 8.48947, 1.537363], [1.601835, 8.501465, 4.62411], [1.597945, 8.498442, 7.710054], [-1.285103, 12.276527, 1.548593], [-1.288014, 12.269731, 4.62411], [-1.290617, 12.266028, 7.709542], [-1.289295, 12.228183, 10.797817], [3.022561, 4.149915, -0.019382], [3.012623, 4.150159, 3.079419], [3.010048, 4.139342, 6.16548], [3.021348, 4.154795, 9.258278], [0.097835, 8.152368, 3.079557], [0.100293, 8.163236, 6.16548], [0.094636, 8.157338, 9.260316], [1.371471, 1.823396, 1.565275], [1.355428, 1.811913, 4.62411], [1.366061, 1.816387, 7.689051], [1.740279, 10.479061, 1.565288], [1.754913, 10.490665, 4.62411], [1.750854, 10.48122, 7.69881], [1.73493, 10.480081, 10.778293], [4.428842, 1.053869, 0.016417], [4.436153, 1.05254, 3.084764], [4.434672, 1.050218, 6.16548], [4.4204, 1.03684, 9.237623], [-1.325078, 11.249429, 3.084907], [-1.324331, 11.25236, 6.16548], [-1.333608, 11.233733, 9.241366], [0.053948, 4.961133, 1.52734], [0.050145, 4.958754, 4.62411], [0.054799, 4.963855, 7.71314], [3.056434, 7.341375, 1.527674], [3.060197, 7.343823, 4.62411], [3.060181, 7.342605, 7.712072], [3.052993, 7.346012, 10.816306], [0.156013, 1.879953, 12.35547], [0.170061, 1.888547, 15.495986], [0.170212, 1.88316, 18.640859], [2.786274, 1.974977, 12.36225], [2.790855, 1.981729, 15.495986], [2.78891, 1.976709, 18.636266], [2.776761, 1.966229, 0.047641], [0.145549, 5.987631, 12.374077], [0.14617, 5.973282, 15.495986], [0.146231, 5.97926, 18.628828], [2.957057, 6.333166, 12.368308], [2.964171, 6.329296, 15.495986], [2.96412, 6.323363, 18.628898], [2.957357, 6.325286, -0.020909], [0.330352, 10.335636, 12.305992], [0.319486, 10.320848, 15.495986], [0.322031, 10.325713, 18.636353], [2.906695, 10.437463, 12.300312], [2.94028, 10.414031, 15.495986], [2.940754, 10.419188, 18.640661], [2.920883, 10.439153, 0.055138], [4.396712, 0.036227, 10.796822], [4.394995, 0.074642, 13.930499], [4.399977, 0.079452, 17.064784], [4.402124, 0.087478, 20.208759], [1.542649, 3.877015, 13.930897], [1.546366, 3.880806, 17.064784], [1.536187, 3.867309, 20.197081], [4.409552, 4.061467, 10.810745], [4.409706, 4.073438, 13.931714], [4.408834, 4.072004, 17.064784], [4.409701, 4.059331, 20.195601], [-1.300297, 8.249745, 13.928039], [-1.298493, 8.230574, 17.064784], [-1.299281, 8.243473, 20.195546], [1.588801, 8.493914, 10.80683], [1.570632, 8.432966, 13.929643], [1.563975, 8.421772, 17.064784], [1.574411, 8.435204, 20.197017], [-1.298442, 12.209188, 13.919783], [-1.289636, 12.223125, 17.064784], [-1.291145, 12.214479, 20.208775], [3.032024, 4.156179, 12.370987], [3.036907, 4.163199, 15.495986], [3.034077, 4.152137, 18.630477], [0.085514, 8.15736, 12.367948], [0.073434, 8.139379, 15.495986], [0.076429, 8.150433, 18.630403], [0.087515, 8.153136, -0.01925], [1.329381, 1.829731, 10.780251], [1.349413, 1.82871, 13.919294], [1.35342, 1.839714, 17.064784], [1.334668, 1.826289, 20.225417], [1.770564, 10.467355, 13.910345], [1.756921, 10.462864, 17.064784], [1.776891, 10.476119, 20.225403], [4.414351, 1.037113, 12.351273], [4.425716, 1.058387, 15.495986], [4.423369, 1.056439, 18.634728], [-1.327279, 11.229334, 12.347557], [-1.315375, 11.244191, 15.495986], [-1.312417, 11.245636, 18.63468], [-1.317993, 11.248434, 0.016522], [0.046012, 4.988453, 10.817006], [0.054217, 4.983924, 13.93203], [0.053391, 4.984941, 17.064784], [0.049003, 4.983226, 20.188944], [3.062223, 7.32205, 13.932967], [3.05695, 7.317637, 17.064784], [3.061428, 7.319307, 20.188899]]}}, "run_times": ["r²SCAN relaxation of a strained layer in the DFT code, 2 runs (20 atoms): 26 to 65 s each on 16 vCPUs (AMD EPYC, Intel Xeon).", "r²SCAN bands and permittivity of a strained layer in the DFT code, 2 runs (20 atoms): 91 to 193 s each on 16 vCPUs (AMD EPYC, Intel Xeon).", "r²SCAN, HSE06, dielectric-dependent hybrid and spin–orbit levels of a strained layer in the DFT code, 2 runs (20 atoms): 65 to 113 s each on 16 vCPUs (AMD EPYC, Intel Xeon).", "r²SCAN relaxation of the superlattice (140 atoms): 148 s on 16 vCPUs (AMD EPYC)."]}